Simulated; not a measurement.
{"material": "amorphous Ge₄₀As₂₂Se₃₈", "nominal_atomic_percent": {"As": 22.0, "Ge": 40.0, "Se": 38.0}, "how_its_cells_were_made": "A learned potential (a NEP) cooled 6 melts of about 100 atoms (starting temperature 1200 K) at 0.7 K/ps, under 0.3 GPa, and another, PET-MAD, annealed them. VASP, in r²SCAN+rVV10 without spin, then relaxed each glass's atoms and volume at 0 K. The melts were cooled under a load, which was chosen to bring six trial glasses near their measured densities. So fast a quench leaves more disorder than a real glass has, and the composition may really crystallise or unmix.", "cell": "Number 5 of 6. One cell's values scatter about the glass's.", "atoms_in_the_cell": {"As": 22, "Ge": 40, "Se": 38}, "structure": {"method": "A learned potential's quench, last relaxed in r²SCAN+rVV10 by our DFT code.", "cubic_cell_side_angstrom": 13.853, "positions_angstrom": {"As": [[12.73, 3.8, 10.07], [5.46, 0.47, 9.59], [8.47, 4.38, 3.96], [4.12, 10.08, 10.55], [3.01, 8.78, 0.44], [6.37, 5.87, 9.17], [2.33, 9.79, 8.8], [3.18, 7.71, 7.77], [2.4, 7.6, 5.42], [11.6, 4.4, 13.73], [9.56, 5.22, 11.36], [6.58, 7.48, 0.73], [3.19, 13.43, 9.29], [8.2, 7.02, 10.34], [0.59, 13.71, 6.24], [10.32, 4.94, 1.85], [6.47, 3.51, 9.85], [11.65, 6.07, 10.35], [5.15, 6.0, 2.08], [2.16, 3.49, 7.62], [13.58, 4.0, 7.72], [5.92, 11.37, 6.83]], "Ge": [[2.04, 10.24, 2.12], [9.52, 0.88, 10.26], [3.3, 3.47, 0.51], [3.66, 11.51, 7.73], [2.64, 10.44, 12.49], [2.53, 1.04, 7.34], [9.57, 13.11, 0.63], [3.06, 9.75, 4.32], [13.29, 7.5, 1.03], [8.94, 3.32, 9.89], [12.03, 6.64, 12.84], [13.49, 12.22, 0.04], [7.55, 12.82, 3.61], [5.94, 3.68, 12.29], [1.87, 12.53, 1.2], [7.87, 5.43, 7.31], [11.31, 13.56, 4.12], [13.79, 8.03, 5.65], [13.72, 3.99, 1.12], [11.67, 6.75, 2.8], [5.54, 6.99, 4.38], [12.88, 1.67, 7.02], [9.08, 7.02, 1.0], [12.04, 13.28, 12.16], [8.08, 6.85, 4.32], [5.79, 0.44, 0.91], [1.04, 4.46, 11.06], [5.25, 9.58, 1.14], [9.04, 12.27, 6.96], [6.78, 4.16, 2.15], [7.44, 12.95, 10.75], [1.02, 6.54, 8.61], [12.75, 11.02, 9.94], [13.54, 9.63, 2.28], [11.57, 0.44, 8.77], [12.65, 3.23, 3.4], [0.96, 0.97, 4.04], [6.27, 11.59, 0.01], [6.66, 7.88, 12.09], [5.98, 13.83, 7.28]], "Se": [[1.16, 6.84, 11.14], [8.8, 7.45, 6.52], [12.98, 0.82, 2.47], [3.12, 11.88, 5.37], [5.39, 9.51, 3.6], [8.99, 11.2, 4.89], [4.17, 5.16, 12.7], [8.23, 0.66, 6.75], [4.62, 1.75, 12.94], [2.94, 3.62, 9.89], [11.2, 1.97, 5.35], [1.09, 3.0, 13.02], [10.86, 1.43, 12.26], [8.12, 11.26, 1.65], [10.2, 8.21, 13.14], [10.77, 11.45, 11.4], [7.8, 0.56, 13.32], [0.21, 10.33, 12.36], [7.4, 10.11, 12.15], [2.76, 0.44, 2.52], [12.45, 6.1, 4.93], [7.78, 4.1, 13.78], [6.57, 4.32, 5.6], [11.91, 11.16, 1.44], [11.33, 12.18, 7.57], [3.08, 12.7, 13.03], [9.7, 8.28, 3.04], [13.21, 8.27, 7.91], [1.05, 3.29, 4.47], [13.49, 13.53, 10.17], [9.4, 0.62, 2.76], [5.77, 2.15, 2.77], [1.18, 6.0, 1.57], [7.66, 11.1, 8.54], [12.86, 9.92, 4.57], [4.48, 1.27, 5.94], [9.68, 3.97, 7.73], [4.41, 7.8, 11.23]]}}, "density": {"method": "The volume that VASP's r²SCAN+rVV10 gave after the learned potential's quench.", "known_error": "It was about 4% under the measured density in 32 chalcogenide glasses and films.", "g_per_cm3": 4.72}, "thermal_conductivity": {"method": "Calculated by the harmonic theory of Allen and Feldman, in r²SCAN+rVV10 without spin, by our plane-wave PAW DFT code. That relaxed the cell's atoms again at its volume, to 0.003 eV/Å, and found its force constants by perturbation theory, at 300 eV and Γ. They were interpolated to 4×4×4 wavevectors, with the long-ranged forces of the Born charges. A mode's diffusivity sums its couplings to the others by the heat flux, and we gave that sum's delta function a Gaussian's standard deviation of 0.45 meV, which is four spacings of the lower half of the modes. The modes have Bose–Einstein statistics, and the structure is frozen at every temperature. Anharmonicity, the long free paths of sound waves, any electrons' heat and a film's interfaces are left out.", "known_error": "It usually reads low, and it failed its check on changes. For about 35 chalcogenide glasses and films at room temperature, it gave a median of about 0.75 of the measured value, and 0.6 to 1.15 for eight in ten. Most bulk selenides read about 0.7, as did Ge₂Sb₂Te₅, the best-measured film, while one laboratory's films and two Te-rich glasses mostly read high. It followed the changes among bulk Ge–Ga–Se glasses, but among like tellurides it did worse than assuming none. Other temperatures are unchecked, and many such glasses soften or crystallise below 600 K.", "at_300_k_w_per_m_k": 0.193, "along_x_y_and_z_at_300_k_w_per_m_k": [0.194, 0.159, 0.227], "by_temperature_w_per_m_k": {"100 K": 0.17, "150 K": 0.183, "200 K": 0.189, "250 K": 0.192, "300 K": 0.193, "400 K": 0.195, "500 K": 0.196, "600 K": 0.196}}, "dielectric_response": {"method": "Perturbation theory in r²SCAN+rVV10 by our DFT code, on one shifted k-point, with the ions' part from the harmonic modes at Γ. One soft mode can dominate that part in a cell.", "known_error": "These weren't checked against measurements, and defect levels in a quenched cell's gap can inflate them. In 99 chalcogenide cells the electronic constant was a median 6% above that of a method in VASP, and the static one 9%. In this cell, the program warned that the k-points may be too few for this response.", "electronic_dielectric_constant": 11.1, "static_dielectric_constant": 17.7, "mean_born_charges_e": {"As": -0.27, "Ge": 1.87, "Se": -1.82}}, "run_times": ["r²SCAN+rVV10 relaxation, perturbation theory with a field and Allen–Feldman sums in our DFT code (100 atoms): 929 s on 16 vCPUs (AMD EPYC)."]}